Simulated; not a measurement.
{"formula": "NaU3O8", "space_group": "P-62m", "property": "Bader charges", "method": {"name": "r²SCAN+U (U = 1 eV on uranium), with Bader's analysis of the density", "program": "our DFT code", "known_error": "In our tests on over 100 crystals, our DFT code's and VASP's mean charges of an element differed by 0.01 e in the median, and by about 0.3 e at most, in perchlorates, where our DFT code's match a calculation with all the electrons."}, "notes": ["Sites are numbered by element in the order of the structure's list, and are given only where an element's atoms differ by 0.05 e or more.", "A Bader charge is not an oxidation state: in a salt it's usually smaller, and in an alloy it also counts how the atoms share the space.", "Our own script averages the atoms' charges, and gives any maximum of the density on a bond between two like atoms of a non-metal or metalloid to those atoms.", "The values leave out spin–orbit coupling.", "The remaining notes are on the crystal's structure and ground state.", "The ground state's moments on uranium are the spins alone, without the orbital moments that spin–orbit coupling brings. The real moments on uranium, and their order, may be quite different, or they may vanish.", "In our tests on UO₂, CeO₂ and CeF₃, the gap in r²SCAN+U was about 1 to 3 eV too narrow (against the measured gaps in Chen and Kaltsoyannis, J. Phys. Chem. C 126, 11426, 2022; Lukens et al., Chemical Science, 2023; and Itoh et al., Journal of Luminescence, 2009).", "With spin–orbit coupling a gap in r²SCAN+U is usually too narrow, so it needn't be nearer the real one than the gap without.", "r²SCAN+U can choose the wrong magnetic order, or give one to a crystal that really has none."], "caution": "The crystal's structure or ground state is in some doubt; see the notes after the results.", "values": {"mean_charges_e": {"Na": 0.87, "U": 2.89, "O": -1.19}, "charges_of_unlike_sites_e": {"O1": -1.19, "O2": -1.17, "O3": -1.22}, "mean_basin_volumes_Å3": {"Na": 7.8, "U": 15.3, "O": 15.0}}, "structure": {"cell": {"a": 6.904, "c": 4.212}, "sites": [["Na", "1a", 0, 0, 0], ["U", "3g", 0.3596, 0, 0.5], ["O", "2d", "1/3", "2/3", 0.5], ["O", "3f", 0.3439, 0, 0], ["O", "3g", 0.7604, 0, 0.5]], "relaxed_in": "r²SCAN+U (U = 1 eV on uranium)", "starting_structure": "a calculated one from the Materials Project"}, "ground_state": {"method": "r²SCAN+U", "program": "our DFT code", "energy_above_hull_meV_per_atom": 16, "magnetic_order": "antiferromagnetic"}, "notes_on_the_results": {"notes": ["The remaining notes are on the crystal's structure and ground state.", "Another structure of this formula, one built by analogy in space group Cmmm, lies 12 meV per atom below the crystal."]}, "run_times": {"this_property": ["Our DFT code, r²SCAN+U single point with Bader charges (24 atoms, 180 k-points, spin-polarised): 2.4 min on 16 vCPUs (Intel Xeon)."]}}